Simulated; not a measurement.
{"formula": "CuAu2F8", "space_group": "P2_1/c", "property": "vacancy", "of": {"defect": "Au vacancy", "ends_as": "Cu on Au's site beside a vacancy of Cu", "charge": 0}, "method": {"name": "r²SCAN supercell, relaxed in a fixed cell", "program": "dft", "known_error": "In 25 pure metals the vacancy's energy was 0.3 eV from the measured one on average and up to 1.1 eV off, and five vacancies other than O's in compounds with a gap were 0.2 to 1.1 eV too low; no alloy or metallic compound was checked, and of magnetic compounds only two oxides, whose O vacancies were 0.3 and 0.9 eV too high."}, "notes": ["It is in a ferromagnetic supercell of 88 atoms that repeats every 10.6 Å.", "In the compound the chemical potential of Au is at most its element's, and wherever it is lower, the vacancy costs less by as much.", "Only the neutral defect was calculated, though in a crystal with a gap a charged one may cost less.", "The values leave out spin–orbit coupling.", "The remaining notes are on the crystal's structure and ground state.", "r²SCAN can choose the wrong magnetic order, or give one to a crystal that really has none."], "caution": "Some of these results are doubtful; see the notes after them.", "structure": {"cell": {"a": 5.31, "b": 10.902, "c": 7.626, "beta": 136.75}, "sites": [["Cu", "2a", 0, 0, 0], ["Au", "4e", 0.2328, 0.1828, 0.7615], ["F", "4e", 0.082, 0.0273, 0.7944], ["F", "4e", 0.0829, 0.726, 0.2478], ["F", "4e", 0.3722, 0.1626, 0.2281], ["F", "4e", 0.4506, 0.5909, 0.7426]], "relaxed_in": "r²SCAN", "starting_structure": "a guess, made by putting other elements into another crystal's structure, and relaxing or resizing it with learned potentials"}, "values": {"formation_energy_with_its_atom_put_in_its_element_eV": 3.89, "the_same_with_no_atom_moved_eV": 6.53, "element_as": "fcc Au (space group Fm-3m)", "change_of_net_moment_muB": null}, "ground_state": {"method": "r²SCAN", "program": "dft", "energy_above_hull_meV_per_atom": 0, "magnetic_order": "ferromagnetic"}, "notes_on_the_results": {"notes": ["Relaxing moves the nearest atoms: 4 F by 0.02 to 0.32 Å inwards. One Cu atom moves into the empty site and leaves its own, so the defect is an antisite beside a vacancy of Cu. The distances that shorten by 0.4 Å or more, to under 3.6 Å, are 1 Cu–F from 2.25 to 1.72 Å, 1 Cu–F from 3.35 to 1.72 Å, 1 Cu–F from 5.51 to 1.82 Å, 1 Cu–F from 4.89 to 1.82 Å, 2 Cu–Cu from 6.60 to 3.43 Å, 1 Cu–F from 4.98 to 2.56 Å and 3 more, which may include new bonds.", "The crystal's gap in r²SCAN is 1.01 eV, and the vacancy leaves 2.0 empty states in it, about 0.6 eV above the valence band, and 2.0 holes in the valence band or near it. Further empty levels lie down to about 0.2 eV under the conduction band. Electrons or holes crowd the band of so small a cell, and an estimate of that, 0.17 eV, has been taken off the energy. Even so, the vacancy's energy can lie 0.5 eV from a lone one's. With those carriers in the bands, its moment is unsure.", "Many real oxides, nitrides and halides trap a hole on one or two anions beside a cation's vacancy, and a functional without exact exchange tends to spread it. So such a vacancy's empty levels may lie much deeper in the gap, and nothing here shows that it is a shallow acceptor.", "A learned potential (PET-OMat) gave DFT its first guess. It also pushed the atoms around this vacancy to look for other minima, and the lowest that it reached in that way led DFT to a higher form. Eight further starting structures for DFT had a new bond between two of the vacancy's anions, or one anion moved into the empty site. Those gave no clearly lower form. The potential also relaxed nearby atoms of other elements into the empty site. Only its lowest result was a further starting structure for DFT, with one Cu moved in from 3.7 Å away. That led to the lowest form. No run began with a new bond between the anions around the site that the Cu left, which might lower the form with the moved Cu. A form with the site still empty could persist behind a barrier, which wasn't calculated. Such a search can miss a still lower form. Also relaxed: the same site from the undistorted crystal, 1.06 eV higher (its largest move is F's 0.62 Å and its shortest new contact is Cu–F at 1.78 Å); the same site from a starting structure with bonded anions, 1.08 eV higher (its largest move is F's 0.62 Å and its shortest new contact is Cu–F at 1.78 Å); the same site from a starting structure with bonded anions, 1.14 eV higher (its largest move is F's 0.53 Å and its shortest new contact is Cu–F at 1.78 Å); the same site from its first guess, 1.20 eV higher; the same site from a pushed guess, 1.33 eV higher; the same site from a starting structure with an anion in the empty site, 1.39 eV higher; the same site from a starting structure with an anion in the empty site, 1.49 eV higher; the same site from a starting structure with an anion in the empty site, 2.13 eV higher. Part of that comparison is only on the relaxation's coarser k-points.", "The remaining notes are on the crystal's structure and ground state.", "Without a U, the gap in r²SCAN of a compound with moments on an open d shell can be several times too narrow."]}, "run_times": {"this_property": ["The learned potential PET-OMat, relaxations of a supercell with a vacancy (87 atoms, 1 defect position): 2.1 min on 16 vCPUs (AMD EPYC).", "r²SCAN relaxation in a fixed cell, 11 runs (87 atoms, 6 k-points, spin-polarised): from 2.1 min (8 steps) to 4.3 min (14 steps) on 16 vCPUs (AMD EPYC), summing to 35 min.", "r²SCAN single point, 17 runs (spin-polarised): from 22 s (22 atoms, 64 k-points) to 2.9 min (87 atoms, 16 k-points) on 16 vCPUs (AMD EPYC), summing to 19 min.", "r²SCAN single point (22 atoms, 24 k-points, spin-polarised): 24 s on 4 vCPUs (AMD EPYC).", "r²SCAN relaxation in a fixed cell, 2 runs (6 k-points, spin-polarised, 6 steps): 4.4 min (87 atoms) and 4.6 min (88 atoms) on 16 vCPUs (Intel Xeon).", "r²SCAN single point, 3 runs (87 atoms, 6 k-points, spin-polarised): 4.1 to 7.3 min each on 4 vCPUs (Intel Xeon), summing to 17 min.", "r²SCAN single point (87 atoms, 16 k-points, spin-polarised): 10 min on 16 vCPUs (Intel Xeon).", "Together these used 21 vCPU-hours.", "Its runs, timed or not, include those on the perfect crystal, but not any shared ones behind its element's energy.", "Besides those, the learned potential PET-OMat, relaxations with an atom of another element moved into the empty site: 9 min on 16 vCPUs (AMD EPYC), for 64 vacancies at once."]}}